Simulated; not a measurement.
{"property": "capture of carriers at a defect's level", "host": "monoclinic HfO₂", "formula": "HfO2", "space_group": "P2_1/c", "defect": "an interstitial Ta", "symbol": "Ta_i", "level": "(0/-1)", "series": ["Capture at the levels of Ta_i in monoclinic HfO₂", "Capture at the (0/-1) level of Ta_i in monoclinic HfO₂, alone and with a neighbouring defect", "Capture at the (0/-1) level of interstitials in monoclinic HfO₂", "Capture at the (0/-1) level of interstitial Ta, in several hosts"], "method": "Every value is calculated by DFT, and not measured, in our plane-wave PAW DFT code. Each is under its method's name: the screened hybrid HSE06; DD-r²SCAN, which is r²SCAN with a share of 1/ε∞ = 0.22 of unscreened exact exchange; the middle-range hybrid HISS; or plain r²SCAN, whose gap is too narrow. The cell has 144 sites, on r²SCAN's lattice, with one mean-value k-point and smooth cutoffs centred on 510 eV (HSE06 and HISS) and 540 eV (DD-r²SCAN and r²SCAN). Each charge's start came from a search of many sites, shapes and spins in r²SCAN and HSE06. HSE06 relaxed those starts. To find two states that a downhill path joins, one charge's structure is then given the other charge and relaxed. Each method relaxed both states at those spins, and followed each along the line through the minima, with closed shells kept unpolarised. Lower electronic states were searched for at both minima's structures, and not at the other points. The points take a looser SCF tolerance than the default, which moved a test's energy by under 0.2 meV. Where the carrier leaves its orbital on the defect, the difference of the two curves is extended as a straight line. Levels have Kumagai and Oba's correction (Phys. Rev. B 89, 195205), and count from that method's own band edges. The ions beyond the cell are added, as a second vibration that a point charge displaces, to the relaxation energies, Huang–Rhys factors, light, barriers and cross-sections. Cross-sections follow Alkauskas, Yan and Van de Walle (Phys. Rev. B 90, 075202), on each method's anharmonic curves. All take HSE06's electron–phonon coupling with the bands within 26 meV of the edge, uncorrected for the cell's charge, and a point charge's Sommerfeld factor at HSE06's harmonic mean mass. That analysis is by our own code. There is no spin–orbit coupling, dispersion term, vibrational entropy or narrowing of the gap by vibrations.", "lab_check": {"result": "This kind missed most of the marks that were set before it was compared with measurements. Only its levels passed. The figures are HSE06's, mostly for Si, Ge and GaN, and no gate oxide or silicon nitride was checked.", "levels": "Passed in HSE06 and DD-r²SCAN, and missed in the other two. 55 of 57 were found, and missed by 0.13 eV on average (10% of the gap), and by up to 0.67. DD-r²SCAN's missed by 0.13, HISS's by 0.18 and r²SCAN's by 0.28. Differences within a host missed by 0.14 eV, which is 90% of their mean size, though those over 0.2 eV had the right sign in 93% of pairs. The only three in oxides (Ga₂O₃ and ZnO) were all about 0.4 eV too shallow (34 to 71% of their depth). HSE06's gaps of GaN and AlN are 8% too narrow, and the other hybrids' 5 to 16% too wide. Oxides' gaps may be further off.", "relaxation_energies": "Missed. 20 were too large by 0.17 eV on average (53% of the measured mean), as an offset and not a factor, and the other hybrids' were larger still. In GaN about 0.07 eV of that comes from how the measured ones are defined. Changes within a host were good to 28%, and those over 0.1 eV had the right sign in 96% of pairs. Ten phonon energies were 37% too low, largely as they leave out the ions beyond the cell.", "light": "Missed. All 16 energies were too low, by 0.45 eV on average (17%; DD-r²SCAN's missed by 12% and HISS's by 11%) and by up to 1.3 in ZnO, though changes over 0.2 eV within a host all had the right sign. Ten widths in GaN were within 11% on average, but their order was unreliable.", "cross_sections": "Missed badly. 30 of 44 got a value. The 16 that release under three times their relaxation energy were off by a median factor of 10, and by up to 10⁵. The other 14 were off by a median factor of about 6,000, and by up to 10¹⁰ or more, nearly all too low, as were all 7 at attractive centres.", "barriers": "Missed. The cross-sections' own had a value for only 11, which missed by 0.02 eV on average, or as much as their size. Of the 16 classical barriers on the curves, 8 were under 0.1 eV, and the rest were 0.12 to 2.3 eV. So a high barrier or a small cross-section here doesn't show that the real capture is slow."}, "known_error": "A random sample, of 69 levels of 25 defects, was repeated in HSE06 in a cell about twice as large, at one k-point. In gaps over 2 eV the levels moved by 0.3% of the gap on average, the relaxation energies by 1.5% of their mean and the barriers by 5% of theirs. In narrower gaps those were 1.3%, 7% and 27%, the last mostly in a few cases. Cross-sections typically moved under twofold, but at worst by over 10⁵ (in Ge). By the later, fuller set of those repeats, about one in nine distances between the minima, and one in seven Huang–Rhys factors, moved by 10% or more. Searching 26 crossings in all coordinates changed their barriers by about 20% of their mean, and lowered 5 by over 0.1 eV. In a small cell, VASP's HSE06 repeated 172 sums of the two relaxation energies to 0.3% of their mean in the wider gaps, and to 0.5% in the narrower. In one more it ended in another electronic state, and was 55% higher. A barrier that rests on an extended curve is rough. Searching 47 defects again, with three times the random moves, found a state that was over 0.1 eV lower at 5 of their 154 stable charges (3%), all in oxides.", "definitions": "Q is the mass-weighted distance along the straight line from the higher charge's minimum (x = 0) to the lower's (x = 1). A charge's relaxation energy is its energy at the other's structure above its own minimum. Its phonon energy is from the cell's curvature along Q about that minimum, and its Huang–Rhys factor counts the phonons in its relaxation. A barrier on the curves is the least classical energy at which the two states meet, with the carrier at its band's edge. Tunnelling or a crossing off the line can make a real activation energy far lower, and a repulsive centre's field adds to it. Marcus's is (released − λ)²/4λ, for the mean relaxation energy λ, where the two are within twofold. A capture is inverted if it releases more than the final charge's relaxation energy. Light's energies are vertical ones, between the level and that band's edge. They're given where they lie in the gap and both charges keep the carrier on the defect, and don't show that it glows. A width is at half height, for a Gaussian. It takes one vibration along the line for all those in the cell, and so is narrower than they would give wherever soft and stiff ones both take part. A cross-section is for direct capture by many phonons alone, into one final structure, and is the coefficient over √(3kT/m), with the density-of-states mass. It leaves out capture through excited or hydrogen-like states, other vibrations, Auger capture and light, so a real one can be far larger. The carrier is taken to be in its band, though many oxides trap holes by themselves. A host's atom between the sites, with an empty site beside it, has sometimes just swung aside by about 1 Å, with its bonds whole. A small v is a vacancy.", "notes_with_values_in_HSE06_unless_they_name_another_method": ["In this host HSE06 traps a hole with no defect, about 0.11 eV from its band's edge. So a defect binds one only by as much as its level is deeper than that."], "band_gap_eV": {"HSE06": 5.72, "DD-r²SCAN": 6.58, "HISS": 6.58, "r²SCAN": 4.59}, "level_above_valence_band_eV": {"HSE06": 5.03, "DD-r²SCAN": 5.6, "HISS": 5.81, "r²SCAN": 4.22}, "distance_between_the_minima_u½Å": {"HSE06": 2.12, "DD-r²SCAN": 2.05, "HISS": 2.05, "r²SCAN": 1.99}, "longest_move_of_an_atom_Å": {"HSE06": 0.1, "DD-r²SCAN": 0.1, "HISS": 0.1, "r²SCAN": 0.09}, "part_of_each_relaxation_energy_from_ions_beyond_the_cell_eV": 0.28, "states": [{"charge": 0, "net_spin_μB": 1, "structure_in_HSE06": "One Ta lies between the sites, with 6 O at 2.07 to 2.35 Å and 3 Hf at 2.60 to 2.83 Å.", "relaxation_energy_eV": {"HSE06": 0.63, "DD-r²SCAN": 0.65, "HISS": 0.66, "r²SCAN": 0.58}, "phonon_energy_meV": {"HSE06": 26, "DD-r²SCAN": 27, "HISS": 28, "r²SCAN": 25}, "Huang_Rhys_factor": {"HSE06": 17.0, "DD-r²SCAN": 17.0, "HISS": 17.0, "r²SCAN": 15.0}}, {"charge": -1, "net_spin_μB": 0, "structure_in_HSE06": "One Ta lies between the sites, with 6 O at 2.09 to 2.33 Å and 4 Hf at 2.60 to 2.84 Å.", "relaxation_energy_eV": {"HSE06": 0.61, "DD-r²SCAN": 0.62, "HISS": 0.64, "r²SCAN": 0.55}, "phonon_energy_meV": {"HSE06": 25, "DD-r²SCAN": 26, "HISS": 27, "r²SCAN": 24}, "Huang_Rhys_factor": {"HSE06": 16.0, "DD-r²SCAN": 16.0, "HISS": 17.0, "r²SCAN": 14.0}}], "electron_capture": {"reaction": "Ta_i(0) + e⁻ → Ta_i(-1)", "centre": "neutral", "energy_released_eV": {"HSE06": 0.69, "DD-r²SCAN": 0.98, "HISS": 0.77, "r²SCAN": 0.36}, "barrier_on_the_curves_eV": {"HSE06": 0.0, "DD-r²SCAN": 0.05, "HISS": 0.01, "r²SCAN": 0.02}, "Marcus's_barrier_eV": {"HSE06": 0.0, "DD-r²SCAN": 0.05, "HISS": 0.01, "r²SCAN": 0.02}, "emitted_light_eV": {"HSE06": 0.08, "DD-r²SCAN": 0.35, "HISS": 0.13}, "absorbed_light_that_frees_the_carrier_eV": {"HSE06": 1.33, "DD-r²SCAN": 1.62, "HISS": 1.43, "r²SCAN": 0.95}, "direct_multiphonon_cross_section_at_300_K_cm²": {"HSE06": 5.8e-15, "DD-r²SCAN": 1.7e-15, "HISS": 4.9e-15, "r²SCAN": 2.9e-15}, "its_range_among_the_hybrids_in_decades": 0.5, "in_HSE06": {"coupling_eV_per_u½Å": 0.02, "coupling_taken_at": "Ta_i(-1)", "Sommerfeld_factor_at_300_K": 1.0, "coefficient_at_300_K_cm³_per_s": 5.4e-08, "cross_section_cm²": {"150 K": 8.3e-15, "450 K": 4.4e-15}, "its_activation_energy_near_300_K_eV": -0.02}}, "hole_capture": {"reaction": "Ta_i(-1) + h⁺ → Ta_i(0)", "centre": "attractive", "energy_released_eV": {"HSE06": 5.03, "DD-r²SCAN": 5.6, "HISS": 5.81, "r²SCAN": 4.22}, "barrier_rests_on_an_extended_curve_in": "HSE06, DD-r²SCAN, HISS and r²SCAN", "barrier_on_the_curves_eV": {"HSE06": "over 2.5", "DD-r²SCAN": "over 2.5", "HISS": "over 2.5", "r²SCAN": "over 2.5"}, "Marcus's_barrier_eV": {"HSE06": "over 2.5", "DD-r²SCAN": "over 2.5", "HISS": "over 2.5", "r²SCAN": "over 2.5"}, "emitted_light_eV": {"HSE06": 4.39, "DD-r²SCAN": 4.96, "HISS": 5.14, "r²SCAN": 3.64}, "its_width_at_0_K_eV": {"HSE06": 0.42, "DD-r²SCAN": 0.43, "HISS": 0.44, "r²SCAN": 0.42}, "absorbed_light_that_frees_the_carrier_eV": {"HSE06": 5.64, "DD-r²SCAN": 6.23, "HISS": 6.45}, "doubts_on_the_cross_section": "In HSE06 the capture releases over three times its relaxation energy, where one vibration gives far too little, and other routes usually take over. The coupling along the line is very weak, as it is where symmetry forbids it, so other vibrations, or a band just past the edge, may carry the capture. An attractive centre often captures much faster through its hydrogen-like states.", "direct_multiphonon_cross_section_at_300_K_cm²": {"HSE06": "under 1e-24", "DD-r²SCAN": "under 1e-24", "HISS": "under 1e-24", "r²SCAN": "under 1e-24"}, "in_HSE06": {"coupling_eV_per_u½Å": 0.0006, "coupling_taken_at": "Ta_i(0)", "Sommerfeld_factor_at_300_K": 15.0}}, "agreement_between_methods": {"the_level_lies": {"in the gap's upper half": "HSE06, DD-r²SCAN, HISS and r²SCAN"}, "the_lower_barrier_on_the_curves_is": {"the electron's": "HSE06, DD-r²SCAN, HISS and r²SCAN"}, "the_electron's_capture_is": {"inverted": "HSE06, DD-r²SCAN and HISS", "not inverted": "r²SCAN"}, "the_hole's_capture_is": {"inverted": "HSE06, DD-r²SCAN, HISS and r²SCAN"}, "range_of_λ_among_the_hybrids_as_percent_of_its_mean": 5}, "atoms_in_HSE06": {"orbital_that_takes_the_carrier": "By Löwdin's projections at x = 0.5 and one k-point, which can make like atoms differ, it has 30% on Ta1 (mostly d), 21% on Hf2 (mostly d), 10% on Hf1 (mostly d) and 8% on Hf3 (mostly d), and 2% on the half of the atoms that is furthest from the defect.", "bonds_and_near_distances_that_change_most_Å_from_0_to_-1": ["O2–Ta1 2.136 → 2.202", "Hf4–O11 2.123 → 2.189", "O8–Hf5 2.190 → 2.135", "O10–Hf2 2.135 → 2.180", "Hf2–O7 2.126 → 2.171", "O9–Hf2 2.162 → 2.204"], "columns": "atom | place at x = 0, in Å from the defect's middle | move to x = 1, in Å | moments at x = 0 and 1, in μB | Bader charges likewise", "nearest_atoms": ["Ta1 | 0.00 0.00 0.00 | 0.02 0.06 0.00 | 0.37 0.00 | 1.27 1.11", "O1 | -0.61 -1.30 1.49 | -0.01 0.03 -0.01 | 0.02 0.00 | -1.36 -1.37", "O2 | 0.01 -1.81 -1.13 | 0.00 -0.01 -0.03 | 0.02 0.00 | -1.37 -1.38", "O3 | -1.11 1.74 0.57 | -0.02 0.02 0.05 | 0.01 0.00 | -1.37 -1.37", "O4 | 1.79 1.09 -0.61 | 0.02 0.01 -0.01 | 0.01 0.00 | -1.42 -1.41", "O5 | -0.44 0.62 -2.08 | 0.07 0.04 -0.06 | 0.01 0.00 | -1.39 -1.39", "O6 | 1.12 0.94 1.83 | 0.01 0.01 0.00 | 0.00 0.00 | -1.41 -1.42", "Hf1 | 1.41 -0.49 -2.13 | 0.01 0.00 0.00 | 0.09 0.00 | 2.49 2.42", "Hf2 | -2.34 -0.04 1.21 | -0.01 -0.01 -0.05 | 0.22 0.00 | 2.44 2.33", "Hf3 | 0.86 -2.62 0.66 | 0.00 0.04 -0.02 | 0.07 0.00 | 2.53 2.48", "Hf4 | -1.74 2.16 -1.45 | 0.01 -0.07 0.05 | 0.02 0.00 | 2.74 2.66", "O7 | -1.48 0.58 3.05 | -0.01 -0.01 0.00 | 0.00 0.00 | -1.36 -1.36", "O8 | -3.35 1.03 -0.49 | -0.09 0.02 0.01 | 0.01 0.00 | -1.42 -1.43", "O9 | -3.31 -1.60 2.35 | -0.01 -0.02 0.00 | 0.01 0.00 | -1.40 -1.40", "O10 | -3.83 1.15 2.16 | -0.02 0.01 0.01 | 0.01 0.00 | -1.41 -1.41", "Hf5 | -4.37 2.57 0.68 | 0.00 0.00 0.01 | 0.01 0.00 | 2.77 2.75", "O11 | -2.36 3.59 -2.89 | 0.00 -0.02 0.01 | 0.00 0.00 | -1.40 -1.41"]}, "curves_in_HSE06": {"columns": "x | Q in u½Å | the cell's energy in eV above its own minimum, of Ta_i(0) | of Ta_i(-1). Brackets mark a point that the curve leaves out, as one charge's electrons are changing their state there or before it, and a dash one that wasn't obtained.", "points": ["-2.62 | -5.55 | 2.600 | –", "-1.94 | -4.11 | 1.407 | (2.494)", "-1.29 | -2.72 | 0.607 | 1.611", "-0.63 | -1.33 | 0.143 | 0.844", "0.00 | 0.00 | 0.000 | 0.325", "0.25 | 0.53 | 0.022 | 0.184", "0.50 | 1.06 | 0.088 | 0.083", "0.75 | 1.59 | 0.198 | 0.021", "1.00 | 2.12 | 0.350 | 0.000", "1.65 | 3.49 | 0.944 | 0.145", "2.32 | 4.90 | 1.842 | 0.609", "2.98 | 6.31 | (3.025) | 1.408", "3.67 | 7.76 | (4.559) | 2.608"]}, "host_crystal": {"primitive_cell_Å": ["5.1136 0.0000 -0.0068", "0.0000 5.1816 0.0000", "-0.8647 0.0000 5.2237"], "supercell_matrix": [[-1, 2, -1], [1, 2, 1], [2, -1, -1]], "nearest_image_Å": 12.4, "means_over_directions_in_r²SCAN": {"optical_permittivity": 4.55, "static_permittivity": 17.6, "mean_longitudinal_optical_phonon_meV": 83}, "masses_of_one_band_and_valley_in_HSE06": {"electron": {"density_of_states": 1.6, "harmonic_mean": 1.3}, "hole": {"density_of_states": 3.1, "harmonic_mean": 2.7}}}, "run_times": ["HSE06 relaxation and search for lower electronic states in our DFT code, 3 runs (145 atoms): 42 to 47 s each on one H100.", "HSE06 in our DFT code: both charges' relaxations, the points of both curves, and the searches for lower electronic states (145 atoms): 286 s on one H100.", "HSE06 relaxation of the perfect supercell, and band edges in the primitive cell, in our DFT code (144 atoms): 19 s on one H200.", "HSE06 electron–phonon couplings with the band edges in our DFT code (145 atoms): 170 s on one H100.", "DD-r²SCAN in our DFT code: both charges' relaxations, the points of both curves, and the searches for lower electronic states (145 atoms): 428 s on one H100.", "DD-r²SCAN relaxation of the perfect supercell, and band edges in the primitive cell, in our DFT code (144 atoms): 17 s on one H200.", "HISS in our DFT code: both charges' relaxations, the points of both curves, and the searches for lower electronic states (145 atoms): 342 s on one H100.", "HISS relaxation of the perfect supercell, and band edges in the primitive cell, in our DFT code (144 atoms): 49 s on one H200.", "r²SCAN in our DFT code: both charges' relaxations, the points of both curves, and the searches for lower electronic states (145 atoms): 1,229 s on 32 vCPUs (AMD EPYC).", "r²SCAN relaxation of the perfect supercell, and band edges in the primitive cell, in our DFT code (144 atoms): 20 s on 32 vCPUs (AMD EPYC)."]}